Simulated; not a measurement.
{"formula": "Ba2RuN3", "space_group": "Cmce", "property": "Mössbauer parameters", "of": {"nucleus": "99Ru"}, "method": {"name": "r²SCAN", "program": "dft", "known_error": "In our tests its isomer shifts missed 11 measured ones by 0.06 mm/s on average, of a range of 1.9."}, "notes": ["The parameters are for atoms at rest. Velocities are for the γ ray of 89.4 keV. The coupling is eQVzz, for the excited level's tabulated quadrupole moment Q of +231 mb (Stone, IAEA, INDC(NDS)-0833, 2021).", "The hyperfine field rests on the calculated magnetic order, leaves out its orbital and dipolar parts, which can be as large, and isn't given as a value. In our tests on two oxides, with parallel spins, it was 0.9 and 2.9 times the measured one.", "The isomer shift is against Ru metal, from the density at the nucleus by a straight line that is fitted to the measured shifts of 11 sites. Four of those are complex ions, which we calculated in salts of our own choice. We haven't compared this nucleus's calculated couplings with measured ones.", "The gradients are those of the magnetic state, whose order, uneven filling of the orbitals or slight distortion can give a site a gradient or an asymmetry that the structure's symmetry forbids.", "The gradient at Ru depends on how its open d shell is filled, which spin–orbit coupling, left out here, can change. In our tests on four salts of Fe with nearly degenerate d orbitals, the splittings were mostly 1.6 to 3 times too large."], "caution": "The crystal's structure or ground state is in some doubt; see the notes after the results.", "structure": {"cell": {"a": 5.94, "b": 11.766, "c": 13.012}, "sites": [["Ba", "8f", 0, 0.0628, 0.139], ["Ba", "8f", 0, 0.1389, 0.5811], ["Ru", "8f", 0, 0.2421, 0.3359], ["N", "8e", 0.25, 0.2675, 0.25], ["N", "8f", 0, 0.0864, 0.3687], ["N", "8f", 0, 0.1609, 0.949]], "relaxed_in": "r²SCAN", "starting_structure": "a calculated one from the Materials Project"}, "values": {"sites": {"Ru": {"isomer_shift_mm_per_s": 0.19, "quadrupole_coupling_mm_per_s": -0.46, "Vzz_1e21_V_per_m2": -5.88, "asymmetry": 0.8, "Vzz_axis": "along a", "contact_hyperfine_field_T": null}}}, "ground_state": {"method": "r²SCAN", "program": "dft", "energy_above_hull_meV_per_atom": 72, "magnetic_order": "ferromagnetic"}, "notes_on_the_results": {"notes": ["At Ru the calculation gives a contact hyperfine field of −6.4 T, counted as positive along the crystal's net spin moment.", "By Löwdin's projections, Ru's d orbitals hold 6.56 electrons, and dxy + dx²−y² − (dxz + dyz)/2 − dz² is −0.19, with z along the axis of Vzz. These counts move charge from anions to cations, so they compare only between sites with like neighbours, and to about 0.03 electron. A positive imbalance makes Vzz more positive, but uneven p orbitals, which aren't counted, often outweigh it.", "The remaining notes are on the crystal's structure and ground state.", "DFT often gives a metal weak moments that the real one lacks, so this one's may not be real."]}, "run_times": {"this_property": ["r²SCAN single point with electric field gradients, 2 runs (24 atoms, spin-polarised): 62 s (240 k-points) and 95 s (432 k-points) on 16 vCPUs (AMD EPYC).", "r²SCAN single point (24 atoms, 288 k-points, spin-polarised): 1.9 min on 16 vCPUs (AMD EPYC).", "Together these used 73 vCPU-minutes."]}}